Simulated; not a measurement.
{"formula": "PbBi2Nb2O9", "space_group": "I4/mmm", "property": "elastic stiffness", "method": {"name": "r²SCAN, from the stresses under small strains with the atoms relaxed, at 0 K", "program": "dft", "known_error": "In our tests of r²SCAN on semiconductors and insulators without moments, the bulk modulus was typically 6% from the measured one (167 crystals), and the shear modulus 4%, mostly too high (57)."}, "notes": ["The values leave out spin–orbit coupling.", "The remaining notes are on the crystal's structure and ground state.", "A real form can lie above another if it is made at high pressure or temperature. DFT can also misrank two forms, as r²SCAN puts rutile above anatase, and hcp Co above bcc.", "The gap in r²SCAN is typically 20 to 30% too narrow, by our tests."], "caution": "Some of these results are doubtful; see the notes after them.", "values": {"bulk_modulus_GPa": null, "shear_modulus_GPa": null, "young_modulus_GPa": null, "poisson_ratio": null, "elastically_stable": null, "elastic_constants_GPa": null, "density_g_per_cm3": 8.38}, "structure": {"cell": {"a": 3.917, "c": 24.678}, "sites": [["Pb", "2a", 0, 0, 0], ["Bi", "4e", 0, 0, 0.2007], ["Nb", "4e", 0, 0, 0.4119], ["O", "2b", 0, 0, 0.5], ["O", "4d", 0, 0.5, 0.25], ["O", "4e", 0, 0, 0.3363], ["O", "8g", 0, 0.5, 0.0803]], "relaxed_in": "r²SCAN", "starting_structure": "a calculated one from the Materials Project"}, "ground_state": {"method": "r²SCAN", "program": "dft", "energy_above_hull_meV_per_atom": 29, "magnetic_order": "none"}, "notes_on_the_results": {"notes": ["A strain of about 1% moves atoms by up to 0.16 Å, too far for the stresses to be taken as linear in it, so there are no reliable elastic constants. The crystal is very soft along that motion, or unstable. Atoms of the site O3, counting that element's sites in the structure's order, move furthest, one of them roughly along a, under the strain ε₂ = +1%, ε₅ = −1.5% (x along a and y in the plane of a and b).", "A linear fit to the stresses all the same gives, in GPa, C₁₁ = 321, C₁₂ = 94.1, C₁₃ = 88.5, C₃₃ = 140, C₄₄ = −83.6, C₆₆ = 76.0 (atoms relaxed under strains of about 1%, x along a and y in the plane of a and b). By those the crystal would be mechanically unstable, but such a fit can't show that it is. These numbers may be far off, and don't count as results.", "The remaining notes are on the crystal's structure and ground state.", "Another structure of this formula, one from the Materials Project in space group Cmc2_1, lies 29 meV per atom below the crystal."]}, "run_times": {"this_property": ["r²SCAN relaxation in a fixed cell for the elastic constants, 4 runs (14 atoms, 128 k-points): from 21 s (6 steps) to 65 s (9 steps) on 4 vCPUs, summing to 2.8 min."]}}